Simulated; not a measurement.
{"formula": "FeN2F2", "space_group": "C2/m", "property": "Bader charges", "method": {"name": "r²SCAN+rVV10, with Bader's analysis of the density", "program": "our DFT code", "known_error": "In our tests on over 100 crystals, our DFT code's and VASP's mean charges of an element differed by 0.01 e in the median, and by about 0.3 e at most, in perchlorates, where our DFT code's match a calculation with all the electrons."}, "notes": ["A Bader charge is not an oxidation state: in a salt it's usually smaller, and in an alloy it also counts how the atoms share the space.", "Our own script averages the atoms' charges, and gives any maximum of the density on a bond between two like atoms of a non-metal or metalloid to those atoms.", "The remaining notes are on the crystal's structure and ground state.", "Without a U, the gap in r²SCAN+rVV10 of a compound with moments on an open d shell can be several times too narrow.", "r²SCAN+rVV10 can choose the wrong magnetic order, or give one to a crystal that really has none."], "caution": "The crystal's structure or ground state is in some doubt; see the notes after the results.", "structure": {"cell": {"a": 5.752, "b": 3.249, "c": 7.926, "beta": 107.34}, "sites": [["Fe", "2a", 0, 0, 0], ["N", "4i", 0.4974, 0, 0.4314], ["F", "4i", 0.2894, 0, 0.8847]], "relaxed_in": "r²SCAN+rVV10", "starting_structure": "a calculated one from the Alexandria database"}, "values": {"mean_charges_e": {"Fe": 1.57, "N": 0.0, "F": -0.78}, "mean_basin_volumes_Å3": {"Fe": 11.0, "N": 16.1, "F": 13.7}}, "ground_state": {"method": "r²SCAN+rVV10", "program": "our DFT code", "energy_above_hull_meV_per_atom": 87, "magnetic_order": "antiferromagnetic"}, "notes_on_the_results": {"notes": ["The remaining notes are on the crystal's structure and ground state.", "In its magnetic order, a distortion strains the crystal by up to 2.6% and shifts atoms by up to 0.07 Å, which is averaged out in the structure that is given."]}, "run_times": {"this_property": ["Our DFT code, r²SCAN+rVV10 single point with Bader charges (10 atoms, 280 k-points, spin-polarised): 33 s on 16 vCPUs (AMD EPYC)."]}}